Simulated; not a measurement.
{"formula": "NpIClF", "space_group": "R3m", "property": "one free layer's structure and bands, and the energy to peel it off the crystal", "method": {"name": "r²SCAN+rVV10, with HSE06 for the gap that is marked so", "program": "dft", "known_error": "Layers with moments or a Hubbard U are all but untested against measurement, and in our tests of r²SCAN+rVV10 on others its exfoliation energies lay within the wide scatter of measurements for three crystals and 35% under the one measurement for a fourth, the gaps of 11 monolayers were on average a fifth narrower than tunnelling spectra give on a substrate (which itself narrows them), and the ionisation energies of three dichalcogenides were within 0.15 eV of the usual values on a substrate, so that with the narrow gaps their affinities came out 0.4 to 0.6 eV too large, while wide-gap BN's ionisation energy was 1.5 eV too small. Those tests were all without HSE06."}, "notes": ["A layer's two faces differ, and the crystal's layers all point one way, so the free layer's energy includes that of the field across it, which the crystal lacks.", "The f electrons may fill other orbitals in each run in HSE06 or with spin–orbit coupling, which isn't checked, so those gaps are less sure.", "The layer is polar, so its ionisation energies and affinities are for its lower face and then its upper one, by the heights in its structure.", "The layer's other figures leave out spin–orbit coupling.", "The free layer keeps the order of spins that it has within the crystal, and no other was tried.", "The shortest contact between the crystal's layers is I–Cl.", "The layer was relaxed with about 14 Å of vacuum between its images, keeping its symmetry, and wasn't tested for distortions or unstable vibrations. Its cell is converged to about 0.3% by its stress, with any steps made between relaxations in fixed cells.", "The space group and the ground state are the bulk crystal's, as are the sizes of the errors in the later notes, though their warnings about the method hold for the layer too.", "The remaining notes are on the crystal's structure and ground state.", "A partly filled 5f shell has several states in r²SCAN, and a calculation can end in one that is up to 0.1 eV per atom above the lowest, with another gap and another ranking of the magnetic orders.", "The ground state's moments on neptunium are the spins alone, without the orbital moments that spin–orbit coupling brings. The real moments on neptunium, and their order, may be quite different, or they may vanish.", "r²SCAN puts the filled 5f levels of neptunium too high and the empty ones too low, so the real gap may be much wider than r²SCAN's, as it was by 1.5 to 2 eV in our tests of three dioxides.", "With spin–orbit coupling a gap in r²SCAN+rVV10 is usually too narrow, so it needn't be nearer the real one than the gap without.", "r²SCAN+rVV10 can choose the wrong magnetic order, or give one to a crystal that really has none."], "caution": "Some of these results are doubtful; see the notes after them.", "values": {"exfoliation_energy_meV_per_Å2": 12.8, "exfoliation_energy_meV_per_atom": 48, "layer_band_gap_eV": 1.99, "layer_gap_is_direct": null, "layer_least_direct_gap_within_one_spin_eV": 1.99, "layer_least_direct_gap_at": "a point 0.3 of the way from Γ to M", "layer_band_gap_hse06_eV": 3.56, "layer_band_gap_with_spin_orbit_eV": 1.77, "layer_ionisation_energy_eV": [5.55, 5.92], "layer_electron_affinity_eV": [3.56, 3.93], "layer_step_in_vacuum_level_eV": 0.37, "layer_magnetic_order": "ferromagnetic", "layer_net_moment_μB_per_formula_unit": 4.0, "layer_thickness_between_outermost_nuclei_Å": 3.93, "layer_strain_when_freed_percent": 0.0, "layer_spacing_in_the_crystal_Å": 7.06, "shortest_contact_between_layers_Å": 3.96}, "structure": {"free_layer": {"layer_group_in_its_standard_setting": "p3m1", "cell": {"a": 4.17, "b": 4.17, "gamma": 120.0}, "columns": ["element", "x", "y", "height_Å", "moment_within_its_sphere_μB"], "atoms": [["Np", 0.0, 0.0, -0.262, 3.5], ["I", 0.3333, 0.6667, 1.967, -0.03], ["Cl", 0.3333, 0.6667, -1.967, -0.02], ["F", 0.6667, 0.3333, -0.268, 0.01]], "relaxed_in": "r²SCAN+rVV10"}, "bulk_crystal": {"cell": {"a": 4.17, "c": 21.192}, "sites": [["Np", "3a", 0, 0, 0], ["I", "3a", 0, 0, 0.4389], ["Cl", "3a", 0, 0, 0.254], ["F", "3a", 0, 0, 0.667]], "relaxed_in": "r²SCAN+rVV10", "starting_structure": "a calculated one from the Alexandria database"}}, "ground_state": {"method": "r²SCAN+rVV10", "program": "dft", "energy_above_hull_meV_per_atom": 0, "magnetic_order": "ferromagnetic", "kind_of_order_is_decided_in_this_method": false}, "notes_on_the_results": {"notes": ["The layer's gap comes out indirect, with its valence top at Γ and its conduction bottom at a point 0.3 of the way from Γ to M, but by under 0.1 eV, too little for the method to settle.", "In HSE06, by the DFT code, at the same positions and without spin–orbit coupling or a dipole correction, the layer's gap is 3.56 eV. The crystal's gap in HSE06 is 3.63 eV.", "In the DFT code's r²SCAN+rVV10, with no dipole correction, the layer's gap is 1.77 eV with spin–orbit coupling and 1.99 eV without. The run with the coupling was started with the spins along the layer's normal.", "The layer keeps about the crystal's gap, which suggests that its f electrons fill the same orbitals. If they don't, the exfoliation energy may be far off.", "The remaining notes are on the crystal's structure and ground state.", "The magnetic order is undecided, since the lowest states are too close to rank with confidence."]}, "run_times": {"this_property": ["r²SCAN+rVV10 single point, 7 runs (4 atoms, spin-polarised): from 58 s (36 k-points, cell with vacuum) to 2.3 min (144 k-points) on 4 vCPUs (Intel Xeon), summing to 10 min.", "r²SCAN+rVV10 relaxation in a fixed cell, 2 runs (4 atoms, 36 k-points, spin-polarised, cell with vacuum): 81 s (3 steps) and 1.7 min (5 steps) on 4 vCPUs (Intel Xeon).", "r²SCAN+rVV10 single point with band energies, 5 runs (4 atoms, 36 k-points, spin-polarised, cell with vacuum): from 28 s (bands at 51 k-points) to 1.9 min (bands at 39 k-points) on 4 vCPUs, summing to 5.6 min.", "HSE06 single point with band energies, 4 runs (4 atoms, spin-polarised): from 89 s (64 k-points, bands at 4 k-points) to 2.6 min (36 k-points, bands at 3 k-points, cell with vacuum) on 16 vCPUs (Intel Xeon), summing to 7.7 min.", "PBEsol+U single point, 4 runs (4 atoms, spin-polarised): from 6 s (36 k-points) to 16 s (16 k-points, cell with vacuum) on 4 vCPUs (Intel Xeon), summing to 40 s.", "PBEsol+U search for the lowest filling of the orbitals, 2 runs (4 atoms, spin-polarised, light settings): 7 s (16 k-points, cell with vacuum) and 17 s (36 k-points) on 4 vCPUs (Intel Xeon).", "r²SCAN+rVV10+SOC single point with band energies (4 atoms, 36 k-points, bands at 17 k-points, cell with vacuum): 3.1 min on 4 vCPUs (Intel Xeon).", "r²SCAN+rVV10+SOC single point with band energies (4 atoms, 36 k-points, with a search for the band edges over many further k-points, cell with vacuum): 65 s on 16 vCPUs (Intel Xeon).", "Together these used 3.9 vCPU-hours."]}}